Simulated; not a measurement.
{"formula": "C10H6Cl6CoN2", "space_group": "P-4b2", "property": "Bader charges", "method": {"name": "r²SCAN+rVV10, with Bader's analysis of the density", "program": "our DFT code", "known_error": "In our tests on over 100 crystals, our DFT code's and VASP's mean charges of an element differed by 0.01 e in the median, and by about 0.3 e at most, in perchlorates, where our DFT code's match a calculation with all the electrons."}, "notes": ["Sites are numbered by element in the order of the structure's list, and are given only where an element's atoms differ by 0.05 e or more.", "A Bader charge is not an oxidation state: in a salt it's usually smaller, and in an alloy it also counts how the atoms share the space.", "Our own script averages the atoms' charges, and gives any maximum of the density on a bond between two like atoms of a non-metal or metalloid to those atoms.", "The remaining notes are on the crystal's structure and ground state.", "Without a U, the gap in r²SCAN+rVV10 of a compound with moments on an open d shell can be several times too narrow.", "r²SCAN+rVV10 can choose the wrong magnetic order, or give one to a crystal that really has none."], "caution": "The crystal's structure or ground state is in some doubt; see the notes after the results.", "structure": {"cell": {"a": 13.591, "c": 3.597}, "sites": [["Co", "2c", 0, 0.5, 0], ["C", "4g", 0.243, 0.743, 0], ["C", "8i", 0.0901, 0.296, 0.1025], ["C", "8i", 0.1614, 0.223, 0.1103], ["N", "4g", 0.3882, 0.8882, 0], ["H", "4g", 0.1867, 0.6867, 0], ["H", "8i", 0.015, 0.281, 0.1841], ["Cl", "4h", 0.0861, 0.5861, 0.5], ["Cl", "8i", 0.1066, 0.87, 0.7389]], "relaxed_in": "r²SCAN+rVV10", "starting_structure": "a measured one from the Crystallography Open Database"}, "values": {"mean_charges_e": {"Co": 1.27, "C": 0.27, "N": -1.32, "H": 0.14, "Cl": -0.36}, "charges_of_unlike_sites_e": {"C1": 0.05, "C2": 0.59, "C3": 0.07, "Cl1": -0.68, "Cl2": -0.21}, "mean_basin_volumes_Å3": {"Co": 10.1, "C": 9.3, "N": 12.3, "H": 5.3, "Cl": 28.6}}, "ground_state": {"method": "r²SCAN+rVV10", "program": "our DFT code", "energy_above_hull_meV_per_atom": 232, "magnetic_order": "antiferromagnetic"}, "notes_on_the_results": {"notes": ["The remaining notes are on the crystal's structure and ground state.", "In its magnetic order, a distortion strains the crystal by up to 0.3% and shifts atoms by up to 0.03 Å, which is averaged out in the structure that is given."]}, "run_times": {"this_property": ["Our DFT code, r²SCAN+rVV10 single point with Bader charges (100 atoms, 48 k-points, spin-polarised): 11 min on 16 vCPUs (AMD EPYC)."]}}